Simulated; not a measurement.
{"formula": "Ba6Sr2Mg", "space_group": "C2/m", "property": "vacancy", "of": {"defect": "Mg vacancy", "charge": 0}, "method": {"name": "r²SCAN supercell, relaxed in a fixed cell", "program": "dft", "known_error": "In 25 pure metals the vacancy's energy was 0.3 eV from the measured one on average and up to 1.1 eV off; no alloy or metallic compound was checked, and of magnetic compounds only two oxides, whose O vacancies were 0.3 and 0.9 eV too high."}, "notes": ["It is in an antiferromagnetic supercell of 54 atoms that repeats every 13.3 Å.", "In the compound the chemical potential of Mg is at most its element's, and wherever it is lower, the vacancy costs less by as much."], "caution": "The crystal's structure or ground state is in some doubt; see the notes after the results.", "values": {"formation_energy_with_its_atom_put_in_its_element_eV": 0.35, "the_same_with_no_atom_moved_eV": 0.41, "element_as": "hcp Mg (space group P6_3/mmc)", "change_of_net_moment_muB": 0.0}, "structure": {"cell": {"a": 21.356, "b": 4.424, "c": 11.454, "beta": 99.1}, "sites": [["Ba", "4i", 0.1451, 0, 0.4551], ["Ba", "4i", 0.2811, 0, 0.1848], ["Ba", "4i", 0.4013, 0, 0.9084], ["Sr", "4i", 0.0386, 0, 0.751], ["Mg", "2d", 0, 0.5, 0.5]], "relaxed_in": "r²SCAN", "starting_structure": "a calculated one from the Alexandria database"}, "ground_state": {"method": "r²SCAN", "program": "dft", "energy_above_hull_meV_per_atom": 15, "magnetic_order": "antiferromagnetic"}, "notes_on_the_results": {"notes": ["Relaxing moves the nearest atoms: 4 Sr by 0.11 Å inwards; 4 Ba by 0.12 Å outwards on average.", "A learned potential (PET-OMat) gave DFT its first guess, and found no other low minimum by pushing the atoms around this vacancy.", "The remaining notes are on the crystal's structure and ground state.", "Only some starts reach its moments, and DFT often gives such a metal moments that the real one lacks, so this one's may not be real."]}, "run_times": {"this_property": ["The learned potential PET-OMat, relaxations of a supercell with a vacancy (53 atoms, 1 defect position): 25 s on 16 vCPUs (Intel Xeon).", "r²SCAN relaxation in a fixed cell, 2 runs (6 k-points, spin-polarised, 4 steps): 3.0 min (54 atoms) and 15 min (53 atoms) on 16 vCPUs.", "r²SCAN single point, 4 runs (spin-polarised): from 2.4 min (18 atoms, 18 k-points) to 51 min (53 atoms, 48 k-points) on 16 vCPUs (Intel Xeon), summing to 63 min.", "Together these used 22 vCPU-hours.", "Its runs, timed or not, include those on the perfect crystal, but not any shared ones behind its element's energy."]}}